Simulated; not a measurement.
{"formula": "Ga4SnS7", "space_group": "Pc", "property": "doping limits", "method": {"name": "r²SCAN supercells of the charged native defects, at one k-point, corrected for their size, and set against HSE06's band edges", "program": "VASP 6.6.1, with our DFT code for the band edges and the permittivity, and pydefect 0.10.1 for the correction", "known_error": "Where two crystals' limits differed by 0.75 eV or more, the one with the lower value had reached the higher measured carrier density in 26 of 26 p-type pairs, mostly against three oxides, and 36 of 47 n-type ones, and in wide gaps the limits can be too hopeful by 0.7 eV or more."}, "notes": ["The limits are from vacancies of Ga, Sn and S; interstitial Ga, Sn and S; the antisites S on Ga, S on Sn, Ga on S, Ga on Sn, Sn on Ga and Sn on S. Of the sites of Ga and S, only three each were calculated. Net charges are in brackets, with any spin. With its electrons paired, each is taken at its usual charges, or, if it has none, at growing charges of both signs, up to one that is too great for it, and beyond 4 only as far as its ions' full charges lead. Unpaired electrons are tried where one of those states has a level for them. A listed state needn't be the defect's stable one anywhere in the gap, and at a high charge may include carriers that the host traps beside it. The supercell has 48 atoms, and its images lie 9.7 Å apart. There, at one mean-value k-point, away from Γ, VASP relaxed 95 defect structures with PBEsol, and then, with r²SCAN, each defect's best at each charge that it held. A relaxation stops, often at its first step in the second functional, once it is predicted to gain under 4 meV more in the first or 8 meV in the second, and that gain is counted. One that runs out of steps may have up to 50 meV left. The size correction (after Kumagai and Oba) uses a static permittivity of 8 to 21 by axis.", "A limit is the Fermi level at which the first of these native defects costs nothing, and says nothing of whether a dopant dissolves or is shallow.", "The remaining notes are on the crystal's structure and ground state.", "The gap in r²SCAN is typically 20 to 30% too narrow, by our tests."], "values": {"host_band_gap_eV": 3.24, "p_type_limit_above_valence_band_eV": 0.59, "n_type_limit_below_conduction_band_eV": 0.81, "growth_for_these_limits": "the best for each doping"}, "structure": {"cell": {"a": 7.31, "b": 6.42, "c": 12.515, "beta": 106.36}, "sites": [["Ga", "2a", 0, 0.0605, 0], ["Ga", "2a", 0.2491, 0.4251, 0.508], ["Ga", "2a", 0.3703, 0.2469, 0.2424], ["Ga", "2a", 0.5044, 0.0726, 0.0022], ["Sn", "2a", 0.8489, 0.3677, 0.1984], ["S", "2a", 0.0916, 0.0642, 0.1915], ["S", "2a", 0.2163, 0.2435, 0.9294], ["S", "2a", 0.3629, 0.4198, 0.6924], ["S", "2a", 0.4771, 0.2628, 0.4367], ["S", "2a", 0.6029, 0.0608, 0.1935], ["S", "2a", 0.7325, 0.2586, 0.9565], ["S", "2a", 0.9626, 0.2702, 0.4358]], "relaxed_in": "r²SCAN", "starting_structure": "a measured one from the Crystallography Open Database"}, "ground_state": {"method": "r²SCAN", "program": "our DFT code", "energy_above_hull_meV_per_atom": 0, "magnetic_order": "none"}, "notes_on_the_results": {"notes": ["Aligned by the mean electrostatic potential, HSE06's valence-band top lies 0.30 eV below r²SCAN's, and its conduction-band bottom 0.25 eV above r²SCAN's, whose gap is 2.69 eV with the supercell's settings. These values leave out spin–orbit coupling, which hardly changes the ground state's gap. The chemical potentials are bounded by the crystal's competing phases, calculated in our DFT code with r²SCAN at 0 K. Any lower form of its own formula is ignored.", "p-type limit: 0.59 eV, counted from the valence-band top into the gap. With the Fermi level there, interstitial Sn (2+) and Sn on Ga (+) cost nothing. This is in the growth that favours p-type doping most, with chemical potentials, counted from the elements at 0 K, of −1.38 eV for Ga, −0.76 eV for Sn and −0.43 eV for S, in equilibrium with solid Ga₂S₃ from the Materials Project.", "In that growth, with the Fermi level at the valence-band top, the formation energies, in the order in which the donors would pin it, are −1.19 eV for interstitial Sn (2+), −0.59 eV for Sn on Ga (+), −1.36 eV for interstitial Ga (3+), −1.12 eV for interstitial Sn (3+, spin 1/2), −0.62 eV for interstitial Ga (2+, spin 1/2), −1.05 eV for interstitial Sn (4+), −0.06 eV for Ga on Sn (+), 0.12 eV for the S vacancy (2+), 0.68 eV for Ga on S (3+), 0.56 eV for interstitial Ga (+), 1.68 eV for Ga on S (2+, spin 1/2), 1.84 eV for S on Sn (2+), 1.02 eV for interstitial Sn (+, spin 1/2), 2.24 eV for S on Ga (2+, spin 1/2), 1.80 eV for the S vacancy (+, spin 1/2), 1.88 eV for S on Sn (+, spin 1/2), 2.19 eV for S on Ga (+) and 2.37 eV for Ga on S (+). Where a defect costs more at a greater charge, by these energies it never takes that charge with the Fermi level in the gap. For S on Ga (3+) and Ga on S (5+) there is only a rough estimate from PBEsol, by which each would pin the Fermi level later. Interstitial Sn (2+) has 4 S at 2.72 to 3.09 Å and 1 Sn at 2.99 Å, and one Sn atom has moved 0.8 Å away from it.", "n-type limit: 0.81 eV, counted from the conduction-band bottom into the gap. With the Fermi level there, the Sn vacancy (2−) costs nothing. This is in the growth that favours n-type doping most, with chemical potentials, counted from the elements at 0 K, of −0.56 eV for Ga, 0.00 eV for Sn and −1.01 eV for S, in equilibrium with elemental Sn and solid Ga₂Sn₂S₅ from the Materials Project.", "In that growth, with the Fermi level at the conduction-band bottom, the formation energies, in the order in which the acceptors would pin it, are −1.63 eV for the Sn vacancy (2−), −2.02 eV for the Ga vacancy (3−), −0.44 eV for Ga on Sn (−), −0.47 eV for Sn on S (2−), −0.44 eV for the Ga vacancy (2−, spin 1/2), −0.39 eV for the S vacancy (2−), −0.42 eV for Ga on S (3−), −0.03 eV for Sn on Ga (2−, spin 1/2), 0.07 eV for the S vacancy (3−, spin 1/2), 0.06 eV for Sn on Ga (−), 0.29 eV for interstitial S (2−), 0.34 eV for Ga on S (2−, spin 1/2), 0.66 eV for interstitial S (3−, spin 1/2), 0.33 eV for the S vacancy (−, spin 1/2), 0.64 eV for the Sn vacancy (−, spin 1/2), 0.68 eV for Sn on S (−, spin 1/2), 0.96 eV for Ga on S (−) and 1.47 eV for interstitial S (−, spin 1/2). Where a defect costs more at a greater charge, by these energies it never takes that charge with the Fermi level in the gap. Around the Sn vacancy (2−), its 4 nearest S (at first 2.65 to 2.99 Å away) move by up to 0.4 Å outwards and 0.2 Å inwards.", "HSE06 often falls short in a gap this wide. DD-RSH-CAM, a hybrid whose exact exchange follows the crystal's screening in r²SCAN, puts the band edges 3.8 eV apart, by our DFT code and without spin–orbit coupling. With its edges in place of HSE06's, the same defects would give a p-type limit of 0.81 eV and an n-type limit of 1.14 eV. In our tests on four oxides and nitrides, published n-type limits lay within about 0.2 eV of DD-RSH-CAM's, and three p-type ones between the two hybrids'.", "A hole or an electron in a wide orbital that is made of a band's own states is taken to move with that band's edge from r²SCAN to HSE06. The formation energies above include that change, which is 0.30 eV for S on Ga (2+, spin 1/2)."]}, "run_times": {"this_property": ["Our DFT code, r²SCAN single point (24 atoms, 24 k-points): 23 s on 4 vCPUs (AMD EPYC).", "Our DFT code, HSE06 single point with band energies (24 atoms, 24 k-points, bands at 2 k-points): 3.1 min on 32 vCPUs (AMD EPYC).", "Our DFT code, r²SCAN single point with band energies (24 atoms, 36 k-points, bands at 4 k-points): 13 s on 16 vCPUs (AMD EPYC).", "Our DFT code, r²SCAN DFPT Γ-point phonons, permittivity and Born charges with their ground state (24 atoms, 36 k-points, further k-points of its own for the field's response): 2.8 min on 16 vCPUs (AMD EPYC).", "pydefect, finite-size charge corrections, 131 runs: 2 to 4 s each on 4 vCPUs, summing to 5.1 min.", "Our DFT code, r²SCAN DFPT permittivity and Born charges with their ground state (24 atoms, 36 k-points, further k-points of its own for the field's response): 62 s on 16 vCPUs (AMD EPYC).", "Our DFT code, RPA@r²SCAN dielectric matrix at one q-point with its ground state (24 atoms, 2 k-points, 2,351 empty bands, 100 eV screening cutoff): 2.1 min on 16 vCPUs (AMD EPYC).", "Our DFT code, DD-RSH-CAM single point (24 atoms, 24 k-points): 2.4 min on 32 vCPUs (AMD EPYC).", "Our DFT code, DD-RSH-CAM's screened stand-in single point with band energies (24 atoms, 24 k-points, bands at 2 k-points): 4.4 min on 32 vCPUs (AMD EPYC).", "Its runs, timed or not, include those on the perfect crystal, and any on an element, but not those behind its hull of competing phases."]}}